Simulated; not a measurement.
{"formula": "BiPtSe", "space_group": "P2_13", "property": "Raman spectrum", "method": {"name": "harmonic modes at Γ, from force constants by perturbation theory in r²SCAN", "program": "The DFT code, with our own scripts for the modes and their symmetries", "known_error": "In our tests on 8 metals, half of 23 measured Raman lines were met within 2.1%, but three were 13 to 15% off."}, "notes": ["Only a few kinds of bond are examined in naming a mode's motion, so it may also stretch others.", "The lines' areas aren't calculated.", "The k-points can move a metal's low modes far: in our tests a denser mesh raised one by half in one metal, and made a large imaginary one real in another.", "The vibrations are calculated without spin–orbit coupling, which can shift them with such heavy atoms."], "caution": "Some of these results are doubtful; see the notes after them.", "values": {"lines_allowed_by_symmetry": 14, "strongest_line_cm-1": null, "strongest_line_percent_of_area": null, "strongest_line_efficiency_1e-9_per_cm_per_sr": null, "total_efficiency_1e-9_per_cm_per_sr": null, "lines": [{"frequency_cm-1": 58, "symmetry": "T", "kinetic_energy_and_motion": "Bi 51%, Pt 33%, Se 16%"}, {"frequency_cm-1": 58, "symmetry": "A", "kinetic_energy_and_motion": "Bi 68%, Pt 19%"}, {"frequency_cm-1": 67, "symmetry": "E", "kinetic_energy_and_motion": "Pt 57%, Bi 40%"}, {"frequency_cm-1": 78, "symmetry": "T", "kinetic_energy_and_motion": "Pt 59%, Bi 36%"}, {"frequency_cm-1": 110, "symmetry": "A", "kinetic_energy_and_motion": "Pt 79%, Bi 21%"}, {"frequency_cm-1": 113, "symmetry": "T", "kinetic_energy_and_motion": "Pt 74%, Bi 24%; stretches Pt–Bi"}, {"frequency_cm-1": 123, "symmetry": "E", "kinetic_energy_and_motion": "Bi 49%, Se 30%, Pt 21%; stretches Pt–Bi"}, {"frequency_cm-1": 125, "symmetry": "T", "kinetic_energy_and_motion": "Bi 47%, Se 30%, Pt 24%; stretches Pt–Bi"}, {"frequency_cm-1": 142, "symmetry": "T", "kinetic_energy_and_motion": "Bi 65%, Pt 31%; stretches Pt–Bi"}, {"frequency_cm-1": 151, "symmetry": "T", "kinetic_energy_and_motion": "Se 59%, Pt 30%; stretches Pt–Se"}, {"frequency_cm-1": 153, "symmetry": "E", "kinetic_energy_and_motion": "Se 67%, Pt 22%; stretches Pt–Se"}, {"frequency_cm-1": 160, "symmetry": "A", "kinetic_energy_and_motion": "Se 86%"}, {"frequency_cm-1": 166, "symmetry": "T", "kinetic_energy_and_motion": "Se 85%; stretches Pt–Se"}, {"frequency_cm-1": 166, "symmetry": "T", "kinetic_energy_and_motion": "Se 82%"}], "optical_modes_by_where_symmetry_allows_them": {"Raman": "3A + 3E", "Raman and infrared": "8T"}}, "structure": {"cell": {"a": 6.505}, "sites": [["Bi", "4a", 0.3716, 0.3716, 0.3716], ["Pt", "4a", 0.0104, 0.0104, 0.0104], ["Se", "4a", 0.6201, 0.6201, 0.6201]], "relaxed_in": "r²SCAN", "starting_structure": "a calculated one from the Materials Project"}, "ground_state": {"method": "r²SCAN", "program": "dft", "energy_above_hull_meV_per_atom": 0, "magnetic_order": "none"}, "notes_on_the_results": {"notes": ["In r²SCAN the crystal has no gap, so any laser would be in resonance.", "A separate calculation of its harmonic spectrum, by frozen waves, found no imaginary mode at its own wavevectors."]}, "run_times": {"this_property": ["r²SCAN DFPT Γ-point phonons with their ground state (12 atoms, 432 k-points): 27 min on 16 vCPUs (AMD EPYC)."]}}